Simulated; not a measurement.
{"material": "amorphous SiO₂/largely crystalline HfO₂ with an oxide layer of 75% Ta and 25% Pm", "family": "dipole layers between amorphous silica and largely crystalline hafnia", "design": {"dopant": "Pm", "codopant": "Ta", "share": 75}, "added_cations_1e14_per_cm2": {"Pm": 1.81, "Ta": 5.44}, "method": "Learned potentials made this structure. NEP89 quenched the two films, and PET-MAD relaxed them, and then, with every mass set to 25 u, melted the middle of the stack at 5000 K, held it at 3200 K for 4.5 ps, cooled it to 1400 K in 9 ps and then to 100 K, and relaxed it. r²SCAN in our DFT code at 500 eV (PAW, Γ point, dipole correction) then relaxed it for up to 12 steps, towards 0.12 eV/Å. Atoms tagged 0 stayed where the potentials put them, and those tagged 2 moved as one body. The undoped stacks' and crystalline oxides' values were calculated beforehand in our DFT code, with the same PAW files. A threshold shift is the vacuum step of a blank, which is the same stack with a layer of HfO₂, less this stack's. The learned potential is poor for open 4f shells, so it melted La in place of Pm, and only the DFT relaxation tells the two apart. There Pm is trivalent, with its 4f electrons held in the core, so their levels are left out of the gap.", "check_against_measurements": "This method missed its check: for six elements, differences between mean shifts were 0.32 V off, where 0.25 was allowed and predicting no change gives 0.44. That supports a large change's direction, and not its size. The other quantities are unchecked. No measured shift was compared for Pm.", "limits": "There is no silicon channel, gate metal or fixed charge, and the layer was put at the interface by hand. The potentials have no explicit long-range electrostatics. PET-MAD's energies favour large dipoles more than r²SCAN's do, so it probably exaggerates differences between layers. The slab's free faces can set its gap. The melt's height is fixed by an assumed volume for each oxide, which the added thickness mostly repeats.", "note": "This is one small glass. Its step scatters from glass to glass by 0.6 to 1.2 V, depending on the layer, so only the mean of many is a prediction. A state's shares are as our DFT code divides it among the atoms, and another division would give other shares.", "caution": "Some of these results are doubtful; see the notes after them.", "zero_of_the_shifts": "The blank only adds HfO₂ to HfO₂, which should shift nothing, yet its vacuum step lies 0.26 ± 0.05 V from that of the stack with no layer, for an unknown cause. So the zero of these shifts is unsure by about that much, and those from the blank were mostly more negative than the measured ones. This layer's mean shift is negative from the blank and positive from the stack with no layer, so the calculation doesn't show which way it moves a threshold.", "threshold_shift_of_all_cells_V": {"mean": -0.23, "standard_error": 0.068, "cells": 128, "mean_from_the_stack_with_no_layer": 0.035}, "r2SCAN": {"vacuum_step_hafnia_less_silica_eV": -0.536, "slab_gap_eV": 3.558, "highest_filled_state_shares": {"O": 0.95, "Si": 0.05, "Hf": 0.0, "Ta": 0.0, "Pm": 0.01}, "lowest_empty_state_shares": {"O": 0.34, "Si": 0.02, "Hf": 0.02, "Ta": 0.61, "Pm": 0.0}, "threshold_shift_V": -0.26, "largest_force_left_eV_per_angstrom": 0.801, "dopants": {"Pm": {"effective_coordination_number": 3.5, "oxygen_bond_angstrom": 2.258, "share_of_its_oxygens_on_Si": 0.38, "share_of_its_oxygens_on_Hf": 0.0}, "Ta": {"effective_coordination_number": 4.71, "oxygen_bond_angstrom": 1.921, "share_of_its_oxygens_on_Si": 0.16, "share_of_its_oxygens_on_Hf": 0.48}}, "Si_O_Si_bridges": 45, "oxygens_on_one_Si": 6, "O_O_bonds": 0}, "structure_from_the_learned_potentials": {"cell_angstrom": [10.5, 10.5, 29.0], "elements": "O Si O O Si O O O Si O O O Si Si O O Si O O Si Si Si O O O O O O O Si Si O O Si O Si Si O Si O O O O O O O Si O O Si O Si O Si O Si O O O Si O O O Si O O Si Si O O O O O O Hf O O Hf O Hf O Hf O O Hf O O O O O O Hf O O Hf Hf O O Hf O Hf O O O O O O Hf Hf Hf O Hf O Hf Hf O Hf O O O O Hf O O O Hf Hf O O Hf O O O Hf O O Hf O O O Hf O O O Ta Ta O O O O Ta O O O Pm O O O O Ta O O O O O Pm Ta O Ta O", "tags": "11101001111001111000000001101101110011010000100011111010011010010000101122212222121121212211212111112211211111222112112211221221122212111222122111111111111111111111111111", "positions_angstrom": [[0.175, 8.221, 12.29], [9.565, 9.367, 11.934], [5.891, 6.037, 8.994], [5.727, 4.44, 7.106], [7.054, 7.918, 13.315], [9.86, 3.636, 5.706], [4.069, 10.345, 7.445], [7.418, 7.717, 9.916], [0.699, 1.436, 11.574], [6.804, 3.699, 9.338], [8.828, 0.31, 18.403], [3.89, 1.062, 5.102], [5.192, 7.603, 5.89], [6.153, 0.873, 10.486], [1.112, 4.658, 9.85], [3.219, 5.824, 8.919], [1.617, 6.011, 9.097], [2.062, 2.992, 5.455], [9.553, 6.292, 5.864], [6.739, 4.906, 8.264], [4.602, 10.347, 5.9], [10.162, 10.208, 6.332], [0.714, 2.523, 7.642], [4.682, 3.587, 5.018], [3.867, 2.398, 7.361], [5.724, 8.449, 14.153], [2.213, 1.137, 12.099], [0.279, 1.008, 5.535], [9.14, 2.555, 9.197], [8.483, 8.626, 9.146], [3.622, 2.554, 5.741], [1.448, 7.205, 10.237], [4.979, 1.556, 11.467], [6.06, 8.194, 10.63], [6.201, 0.14, 6.067], [4.479, 6.776, 8.734], [1.307, 7.133, 11.88], [0.676, 1.226, 9.985], [4.22, 1.172, 8.387], [3.336, 0.77, 9.733], [7.399, 4.626, 5.13], [4.439, 8.884, 5.192], [8.222, 4.952, 7.577], [5.248, 6.187, 5.096], [5.725, 1.241, 8.966], [1.017, 6.368, 7.572], [5.783, 4.693, 5.514], [9.318, 7.638, 8.2], [1.001, 5.593, 12.283], [1.55, 4.278, 11.427], [6.16, 9.801, 10.801], [3.563, 0.724, 11.358], [10.179, 0.358, 12.266], [8.778, 4.847, 6.031], [6.164, 7.364, 12.028], [7.301, 9.563, 6.57], [8.658, 9.953, 5.791], [0.559, 3.023, 11.969], [8.18, 9.013, 12.761], [10.303, 7.266, 6.956], [7.531, 1.553, 10.838], [10.142, 0.188, 7.886], [4.367, 7.405, 7.261], [7.994, 3.05, 10.279], [7.586, 9.566, 8.172], [0.325, 8.695, 6.302], [10.347, 1.604, 8.654], [0.586, 2.57, 6.027], [7.929, 3.997, 11.543], [6.732, 8.081, 6.167], [9.31, 9.376, 10.318], [4.638, 7.921, 9.891], [8.737, 9.634, 21.967], [5.238, 6.911, 22.167], [1.738, 8.385, 23.552], [6.84, 8.263, 20.18], [3.48, 1.989, 23.976], [10.484, 0.549, 22.446], [5.231, 4.382, 21.97], [10.484, 5.798, 22.453], [8.598, 5.551, 18.149], [5.24, 8.384, 23.557], [3.442, 5.553, 20.288], [3.619, 0.243, 20.318], [6.986, 0.547, 22.454], [5.974, 10.305, 17.936], [6.984, 1.987, 23.981], [1.324, 3.045, 17.908], [10.488, 9.68, 23.92], [1.736, 6.91, 22.164], [5.179, 8.028, 18.19], [8.727, 4.197, 19.792], [1.734, 1.661, 22.16], [1.827, 0.531, 18.448], [8.732, 3.134, 23.557], [1.886, 9.533, 19.846], [3.455, 8.239, 19.958], [8.603, 7.989, 18.551], [7.129, 1.61, 18.545], [7.015, 5.542, 20.3], [1.732, 3.133, 23.554], [6.991, 9.68, 23.93], [3.549, 0.686, 16.574], [5.176, 2.351, 18.623], [3.487, 7.241, 23.976], [6.799, 10.348, 15.379], [3.221, 3.116, 19.814], [5.16, 3.999, 19.893], [10.474, 1.592, 18.732], [3.481, 6.756, 18.528], [10.484, 1.986, 23.977], [3.486, 5.798, 22.451], [8.737, 6.911, 22.166], [3.272, 2.145, 17.972], [1.605, 4.324, 19.804], [8.734, 1.664, 22.164], [10.322, 6.871, 18.424], [0.188, 8.361, 19.775], [3.49, 9.683, 23.928], [10.489, 7.238, 23.981], [8.879, 2.805, 18.258], [8.739, 9.445, 19.88], [5.243, 9.631, 21.971], [5.236, 1.66, 22.167], [7.043, 3.054, 20.028], [8.739, 8.384, 23.554], [6.985, 5.796, 22.455], [10.337, 5.605, 20.211], [9.909, 6.994, 16.43], [3.485, 0.547, 22.45], [6.975, 4.429, 23.931], [1.742, 9.632, 21.967], [0.006, 3.042, 20.168], [5.232, 3.135, 23.556], [6.964, 0.31, 20.288], [0.016, 0.306, 20.346], [5.236, 9.496, 19.829], [8.726, 4.383, 21.973], [6.989, 7.237, 23.982], [1.732, 4.382, 21.97], [6.908, 6.852, 18.725], [10.477, 4.429, 23.927], [3.481, 4.432, 23.928], [1.647, 5.829, 18.377], [5.849, 9.063, 16.432], [2.136, 10.01, 16.462], [0.682, 0.68, 16.228], [7.055, 7.657, 16.566], [6.708, 5.126, 16.219], [4.04, 8.859, 15.769], [7.262, 1.651, 14.988], [6.2, 2.544, 13.795], [5.175, 5.389, 18.407], [3.114, 4.014, 11.606], [5.51, 4.087, 12.247], [3.749, 6.358, 16.487], [9.07, 1.814, 14.665], [2.158, 9.582, 14.493], [6.882, 2.31, 16.626], [3.656, 8.753, 13.757], [2.693, 7.487, 12.75], [7.863, 6.777, 14.119], [2.023, 8.558, 17.744], [3.729, 3.47, 16.515], [4.756, 5.054, 14.176], [0.35, 2.857, 15.371], [4.81, 4.939, 16.003], [3.936, 9.887, 12.285], [8.413, 6.005, 15.821], [9.374, 4.523, 15.359]]}, "structure_after_r2SCAN": {"cell_angstrom": [10.5, 10.5, 29.0], "elements": "O Si O O Si O O O Si O O O Si Si O O Si O O Si Si Si O O O O O O O Si Si O O Si O Si Si O Si O O O O O O O Si O O Si O Si O Si O Si O O O Si O O O Si O O Si Si O O O O O O Hf O O Hf O Hf O Hf O O Hf O O O O O O Hf O O Hf Hf O O Hf O Hf O O O O O O Hf Hf Hf O Hf O Hf Hf O Hf O O O O Hf O O O Hf Hf O O Hf O O O Hf O O Hf O O O Hf O O O Ta Ta O O O O Ta O O O Pm O O O O Ta O O O O O Pm Ta O Ta O", "tags": "11101001111001111000000001101101110011010000100011111010011010010000101122212222121121212211212111112211211111222112112211221221122212111222122111111111111111111111111111", "positions_angstrom": [[0.015, 8.208, 12.255], [9.554, 9.467, 11.865], [5.854, 5.985, 9.062], [5.727, 4.44, 7.106], [6.977, 8.268, 13.132], [9.86, 3.636, 5.706], [4.069, 10.345, 7.445], [7.399, 7.744, 9.877], [0.782, 1.472, 11.569], [6.764, 3.687, 9.313], [8.868, 1.525, 17.746], [3.89, 1.062, 5.102], [5.192, 7.603, 5.89], [6.144, 1.015, 10.492], [1.098, 4.673, 9.797], [3.201, 5.861, 8.939], [1.597, 6.053, 9.094], [2.062, 2.992, 5.455], [9.553, 6.292, 5.864], [6.739, 4.906, 8.264], [4.602, 10.347, 5.9], [10.162, 10.208, 6.332], [0.714, 2.523, 7.642], [4.682, 3.587, 5.018], [3.867, 2.398, 7.361], [5.73, 8.896, 13.97], [2.282, 1.189, 12.072], [0.279, 1.008, 5.535], [9.106, 2.525, 9.145], [8.496, 8.642, 9.136], [3.622, 2.554, 5.741], [1.378, 7.204, 10.251], [4.953, 1.541, 11.478], [6.038, 8.342, 10.516], [6.201, 0.14, 6.067], [4.479, 6.776, 8.734], [1.218, 7.18, 11.902], [0.706, 1.309, 9.979], [4.22, 1.172, 8.387], [3.333, 0.754, 9.706], [7.399, 4.626, 5.13], [4.439, 8.884, 5.192], [8.222, 4.952, 7.577], [5.248, 6.187, 5.096], [5.723, 1.332, 8.951], [1.017, 6.368, 7.572], [5.783, 4.693, 5.514], [9.318, 7.638, 8.2], [0.96, 5.585, 12.294], [1.616, 4.368, 11.335], [6.213, 9.919, 10.649], [3.595, 0.651, 11.334], [10.236, 0.414, 12.219], [8.778, 4.847, 6.031], [6.085, 7.558, 11.93], [7.301, 9.563, 6.57], [8.658, 9.953, 5.791], [0.71, 3.089, 11.953], [8.096, 9.332, 12.573], [10.303, 7.266, 6.956], [7.502, 1.723, 10.918], [10.142, 0.188, 7.886], [4.367, 7.405, 7.261], [8.028, 3.146, 10.24], [7.586, 9.566, 8.172], [0.325, 8.695, 6.302], [10.347, 1.604, 8.654], [0.586, 2.57, 6.027], [8.125, 4.299, 11.303], [6.732, 8.081, 6.167], [9.35, 9.437, 10.242], [4.633, 7.991, 9.794], [8.719, 10.951, 21.318], [5.22, 8.228, 21.518], [1.72, 9.702, 22.903], [6.864, 9.55, 19.58], [3.462, 3.307, 23.327], [10.466, 1.866, 21.797], [5.213, 5.699, 21.321], [10.466, 7.115, 21.804], [8.614, 6.729, 17.65], [5.222, 9.702, 22.908], [3.425, 6.854, 19.645], [3.603, 1.557, 19.545], [6.968, 1.864, 21.804], [6.06, 11.445, 17.283], [6.965, 3.304, 23.332], [1.364, 4.156, 17.321], [10.47, 10.998, 23.27], [1.718, 8.228, 21.515], [5.189, 9.211, 17.631], [8.696, 5.405, 19.244], [1.716, 2.978, 21.511], [1.68, 1.623, 17.683], [8.714, 4.451, 22.908], [1.868, 10.767, 19.207], [3.46, 9.498, 19.366], [8.643, 9.198, 17.964], [7.108, 2.831, 17.911], [6.936, 6.773, 19.673], [1.714, 4.45, 22.904], [6.973, 10.998, 23.28], [3.485, 1.936, 15.904], [5.197, 3.609, 17.938], [3.469, 8.558, 23.327], [7.009, 11.146, 14.662], [3.246, 4.373, 19.223], [5.153, 5.253, 19.242], [10.444, 2.879, 18.135], [3.442, 8.039, 17.909], [10.466, 3.303, 23.328], [3.467, 7.115, 21.802], [8.718, 8.228, 21.516], [3.249, 3.24, 17.426], [1.626, 5.566, 19.179], [8.716, 2.981, 21.515], [10.384, 8.119, 17.83], [0.186, 9.633, 19.183], [3.472, 11.0, 23.279], [10.471, 8.556, 23.332], [8.813, 4.026, 17.737], [8.758, 10.707, 19.238], [5.225, 10.949, 21.322], [5.218, 2.977, 21.518], [6.992, 4.301, 19.438], [8.72, 9.702, 22.905], [6.967, 7.114, 21.806], [10.371, 6.882, 19.588], [9.922, 7.982, 15.866], [3.467, 1.864, 21.801], [6.957, 5.746, 23.282], [1.724, 10.949, 21.318], [0.008, 4.32, 19.568], [5.214, 4.452, 22.907], [6.953, 1.586, 19.639], [0.017, 1.596, 19.717], [5.247, 10.749, 19.183], [8.708, 5.701, 21.324], [6.971, 8.554, 23.333], [1.714, 5.699, 21.321], [6.935, 8.118, 18.161], [10.459, 5.746, 23.278], [3.462, 5.749, 23.279], [1.677, 7.012, 17.719], [5.988, 10.089, 15.844], [2.211, 11.086, 15.82], [0.87, 1.684, 15.181], [7.075, 8.557, 16.09], [6.757, 5.876, 15.886], [4.165, 10.196, 15.284], [7.367, 2.478, 14.287], [6.097, 3.274, 13.245], [5.057, 6.619, 17.69], [3.19, 4.277, 11.514], [5.523, 4.784, 11.867], [3.81, 7.617, 15.549], [9.111, 2.797, 13.86], [2.011, 9.712, 14.304], [7.052, 3.171, 15.913], [3.557, 8.832, 13.817], [2.541, 7.569, 12.755], [7.87, 7.123, 13.791], [2.035, 9.642, 17.204], [3.685, 4.66, 16.018], [4.923, 5.885, 13.734], [0.472, 3.778, 14.364], [4.903, 5.974, 15.553], [3.875, 9.767, 12.142], [8.545, 6.72, 15.538], [9.602, 5.305, 15.17]]}, "notes_on_the_results": {"known_limit": "Where our DFT code holds a lanthanide's 4f shell in the core, it uses pslibrary's PAW files with an added f projector. That projector was set by agreement with VASP, so a repeat in VASP isn't wholly independent. "}, "run_times": ["melt and quench of 2 cells with the learned potential PET-MAD, 64 runs (170 atoms): 2,063 to 6,745 s each on 4 vCPUs (AMD EPYC, Intel Xeon).", "r²SCAN relaxation in our DFT code, 128 runs (170 atoms): 132 to 729 s each on 16 vCPUs (AMD EPYC, Intel Xeon).", "HSE06 single point in our DFT code, 4 runs (170 atoms): 686 to 1,830 s each on 16 vCPUs (AMD EPYC, Intel Xeon)."]}